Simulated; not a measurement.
{"formula": "Mg5Zn4", "space_group": "P6_3/mcm", "property": "orbital make-up of the electronic states", "method": {"name": "r²SCAN, with Löwdin's projections of the states", "program": "our DFT code", "known_error": "In our tests on 61 crystals, our DFT code and VASP agreed within 0.05 eV on a centre and 1 point on a share nine times in ten, but another choice of orbitals often changes a share by 10 to 60% of itself, and typically moves a centre by 0.1 eV, or by 0.3 for an early metal's d and 0.7 for a metal's p."}, "notes": ["Our DFT code projects the states on free atoms' orbitals, made orthogonal by Löwdin's method, and our own script averages over energy, so counts and shares are approximate.", "A shell's centre is the mean energy of the middle 80% of its filled states, over all its element's atoms, and its marks are the means around their 10% and 90% points. Its count includes its share of the bonds, so a formally empty shell has one too.", "In our tests against measurement (in arXiv:1505.05245 and arXiv:2007.11150), r²SCAN put the d states of Zn and Cd 1.6 to 3.2 eV too high.", "Energies are from the Fermi level, and states are counted down to −17 eV. A shell may have gaps between its marks, so its centre is a mean and needn't be a level. Weight in a distant band can pull a mark far out, and the centre too.", "Densities of states are of both spins, and are converged to about 5%, except beside narrow peaks and in dips. Those at the Fermi level are averaged over about 0.1 eV, so beside a steep edge they take in its tail."], "caution": "Some of these results are doubtful; see the notes after them.", "values": {"filled_shells": {"Zn 3d": {"electrons_per_atom": 10.0, "centre_eV": -7.65, "lower_mark_eV": -7.8, "upper_mark_eV": -7.5}}, "states_at_the_fermi_level_per_eV_per_atom": 0.33, "mean_states_per_eV_per_atom_in_ranges_from_the_fermi_level": {"−1.5 to 0 eV": 0.31, "−0.3 to 0 eV": 0.31, "0 to 0.3 eV": 0.31, "0 to 1.5 eV": 0.34}, "shares_at_the_fermi_level_percent": {"Zn 3d": 1, "the rest": 99}, "states_at_the_fermi_level_per_eV_per_atom_of_its_element": {"Zn 3d": 0.005}}, "structure": {"cell": {"a": 8.142, "c": 5.726}, "sites": [["Mg", "4d", "1/3", "2/3", 0], ["Mg", "6g", 0.2972, 0, 0.25], ["Zn", "2b", 0, 0, 0], ["Zn", "6g", 0.634, 0, 0.25]], "relaxed_in": "r²SCAN", "starting_structure": "a calculated one from the Alexandria database"}, "ground_state": {"method": "r²SCAN", "program": "our DFT code", "energy_above_hull_meV_per_atom": 85, "magnetic_order": "none"}, "notes_on_the_results": {"notes": ["Within 1.5 eV of the Fermi level the density of states, per eV and atom and averaged over about 0.1 eV, is highest (0.39) at +0.90 eV. Within 1.5 eV of the Fermi level it is lowest (0.28) at −1.20 eV.", "The rest of the states lies in shells that aren't named, such as most elements' outer s, or in no orbital, as between the atoms. At the Fermi level it is so large that the named shells are a poor description. Most metals' empty p shells aren't projected on, so their neighbours' counts and shares take in part of that weight.", "The remaining notes are on the crystal's structure and ground state.", "Another structure of this formula, one from Alexandria in space group C2/m, lies 7 meV per atom below the crystal."]}, "run_times": {"this_property": ["Our DFT code, r²SCAN single point with density of states (18 atoms, 150 k-points, 1,200-point k-mesh for the density of states): 45 s on 16 vCPUs (Intel Xeon)."]}}